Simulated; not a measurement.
{"formula": "ZnFe2(SO4)4·14H2O", "space_group": "P-1", "property": "band gap", "method": {"name": "HSE06, without phonons or spin–orbit coupling", "program": "dft", "known_error": "In our tests on 44 magnetic insulators of 3d metals, HSE06 missed the measured gap, mostly an edge of absorption, by 0.7 eV on average, and was usually too wide."}, "notes": ["Excitations within a partly filled d shell can absorb light far below this gap.", "Coordinates of k are in the reciprocal axes of the conventional cell.", "The remaining notes are on the crystal's structure and ground state.", "r²SCAN+U+rVV10 can choose the wrong magnetic order, or give one to a crystal that really has none."], "caution": "The crystal's structure or ground state is in some doubt; see the notes after the results.", "values": {"band_gap_eV": 3.76, "gap_type": "direct", "valence_top_at": "zone-boundary point k = (0.5, 0, −0.5)", "conduction_bottom_at": "zone-boundary point k = (0.5, 0, −0.5)", "least_direct_gap_eV": 3.76, "sizes_of_the_largest_moments_within_atomic_spheres_μB": {"Fe": 4.09}}, "structure": {"cell": {"a": 6.355, "b": 6.267, "c": 14.896, "alpha": 87.03, "beta": 91.93, "gamma": 79.75}, "sites": [["Zn", "1a", 0, 0, 0], ["Fe", "2i", 0.3979, 0.3483, 0.3168], ["H", "2i", -0.0007, 0.7578, 0.1631], ["H", "2i", 0.0241, 0.3801, 0.2341], ["H", "2i", 0.0891, 0.138, 0.2756], ["H", "2i", 0.165, 0.2493, 0.111], ["H", "2i", 0.1901, 0.3444, 0.0119], ["H", "2i", 0.189, 0.3133, 0.4754], ["H", "2i", 0.2269, 0.8206, 0.1454], ["H", "2i", 0.2464, 0.5007, 0.6211], ["H", "2i", 0.2955, 0.9922, 0.6768], ["H", "2i", 0.2858, 0.0822, 0.4432], ["H", "2i", 0.3049, 0.6833, 0.5524], ["H", "2i", 0.3404, 0.7359, 0.9488], ["H", "2i", 0.3912, 0.9693, 0.9236], ["H", "2i", 0.4767, 0.0494, 0.7419], ["S", "2i", 0.0934, 0.7723, 0.3855], ["S", "2i", 0.3714, 0.4019, 0.8378], ["O", "2i", 0.0239, 0.0316, 0.665], ["O", "2i", 0.0542, 0.3614, 0.5779], ["O", "2i", 0.0754, 0.8494, 0.1262], ["O", "2i", 0.1009, 0.2699, 0.0505], ["O", "2i", 0.1713, 0.4126, 0.7829], ["O", "2i", 0.1484, 0.2585, 0.2453], ["O", "2i", 0.2303, 0.8338, 0.4583], ["O", "2i", 0.2348, 0.6448, 0.3206], ["O", "2i", 0.2933, 0.2388, 0.4352], ["O", "2i", 0.3151, 0.8877, 0.9644], ["O", "2i", 0.3348, 0.455, 0.9307], ["O", "2i", 0.3451, 0.6025, 0.6113], ["O", "2i", 0.4522, 0.9672, 0.6884], ["O", "2i", 0.4939, 0.5672, 0.7989], ["O", "2i", 0.5006, 0.1809, 0.8336]], "relaxed_in": "r²SCAN+U+rVV10 (U = 2.5 eV on Fe)", "starting_structure": "a calculated one from the Materials Project"}, "ground_state": {"method": "r²SCAN+U+rVV10", "program": "dft", "energy_above_hull_meV_per_atom": 1, "band_gap_eV": 2.56, "magnetic_order": "antiferromagnetic", "kind_of_order_is_decided_in_this_method": false}, "notes_on_the_results": {"notes": ["The conduction bands are as low at a point near k = (−0.25, 0.25, 0.25), to within 0.01 eV.", "The remaining notes are on the crystal's structure and ground state.", "The magnetic order is undecided, since the lowest states are too close to rank with confidence."]}, "run_times": {"this_property": ["HSE06 single point with band energies (65 atoms, 16 k-points, bands at 4 k-points, spin-polarised): 86 s on 32 vCPUs (AMD EPYC)."]}}